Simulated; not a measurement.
{"formula": "Rb2TcBr2Cl4", "space_group": "I4/mmm", "property": "electric field gradients and quadrupole couplings", "method": {"name": "r²SCAN+rVV10", "program": "dft", "known_error": "In our tests on 74 crystals, none a known magnet or with a U, 83 quadrupole couplings lay typically 10% from the measured ones, but small ones can be far off, and in four salts with nearly degenerate d orbitals Fe's Mössbauer splittings were mostly 1.6 to 3 times too large."}, "notes": ["The gradients are for atoms at rest. Vzz is the tensor's principal value of largest size. A coupling is the size of eQVzz/h, for the isotope's tabulated quadrupole moment Q (Stone, IAEA, INDC(NDS)-0833, 2021).", "The gradients are those of the magnetic state, whose order, uneven filling of the orbitals or slight distortion can give a site a gradient or an asymmetry that the structure's symmetry forbids. Where it makes a site's atoms differ, the largest is given. An NQR line leaves out the hyperfine field of that order, which would split it.", "The remaining notes are on the crystal's structure and ground state.", "Without a U, the gap in r²SCAN+rVV10 of a compound with moments on an open d shell can be several times too narrow.", "r²SCAN+rVV10 can choose the wrong magnetic order, or give one to a crystal that really has none."], "values": {"sites": {"Rb": {"Vzz_1e21_V_per_m2": 0.56, "asymmetry": 0.0, "isotope": "87Rb", "quadrupole_coupling_size_MHz": 1.8, "highest_NQR_line_MHz": 0.901}, "Tc": {"Vzz_1e21_V_per_m2": 2.49, "asymmetry": 0.0, "isotope": "99Tc", "quadrupole_coupling_size_MHz": 7.77, "highest_NQR_line_MHz": 1.29}, "Br": {"Vzz_1e21_V_per_m2": 31.4, "asymmetry": 0.0, "isotope": "79Br", "quadrupole_coupling_size_MHz": 234, "highest_NQR_line_MHz": 117}, "Cl": {"Vzz_1e21_V_per_m2": 14.1, "asymmetry": 0.0, "Vzz_axis": "at right angles to c (towards a neighbouring Tc)", "isotope": "35Cl", "quadrupole_coupling_size_MHz": 27.8, "highest_NQR_line_MHz": 13.9}}}, "structure": {"cell": {"a": 7.131, "c": 10.01}, "sites": [["Rb", "4d", 0, 0.5, 0.25], ["Tc", "2a", 0, 0, 0], ["Br", "4e", 0, 0, 0.2514], ["Cl", "8h", 0.2343, 0.2343, 0]], "relaxed_in": "r²SCAN+rVV10", "starting_structure": "a calculated one from the Alexandria database"}, "ground_state": {"method": "r²SCAN+rVV10", "program": "dft", "energy_above_hull_meV_per_atom": 4, "magnetic_order": "antiferromagnetic"}, "notes_on_the_results": {"notes": ["Among the atoms of Cl, Vzz lies along 2 different directions.", "By Löwdin's projections, Cl's p orbital along the axis of Vzz holds 1.66 electrons, and the two across it 1.92 each on average. These counts move charge from anions to cations, so they compare only between sites with like neighbours, and to about 0.03 electron. In our tests such counts followed large changes of a gradient, but not always those of about 10%."]}, "run_times": {"this_property": ["r²SCAN+rVV10 single point with electric field gradients (18 atoms, 72 k-points, spin-polarised): 9 s on 16 vCPUs (AMD EPYC).", "r²SCAN+rVV10 single point (18 atoms, 72 k-points, spin-polarised): 13 s on 16 vCPUs (AMD EPYC).", "Together these used 5.9 vCPU-minutes."]}}